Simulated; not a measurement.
{"formula": "Y2S3", "space_group": "P2_1/m", "property": "the band gap in LAK, TASK, mTASK or HLE17, semilocal stand-ins for a hybrid", "method": {"name": "a meta-GGA made for gaps, starting from the crystal as relaxed in r²SCAN", "program": "VASP 6.6.1", "settings": {"functional": "TASK"}, "run_in": "TASK", "in_general": "Each meta-GGA is self-consistent on the ground state's structure and magnetic order, without spin–orbit coupling. Against measured gaps, our mean signed errors for s–p semiconductors and for insulators over 4.5 eV were: TASK +0.1 and −0.5 eV, mTASK +0.4 and +0.5, LAK −0.2 and −2.4, HLE17 −0.3 and −1.7, and r²SCAN −0.6 and −2.5. All were low for oxides with empty d shells, and TASK averaged −0.7 in oxides and fluorides. VASP gives the levels, and our own scripts find the band edges. Any check in GPAW calls Libxc through a wrapper of our own for LAK and HLE17, and makes some of its PAW files afresh."}, "values": {"band_gap_in_TASK_in_eV": 2.6, "excess_of_the_least_direct_gap_over_the_band_gap_in_TASK_in_eV": 0}, "structure": {"cell": {"a": 10.201, "b": 4.033, "c": 17.646, "beta": 98.63}, "sites": [["Y", "2e", 0.013, 0.25, 0.101], ["Y", "2e", 0.3112, 0.25, 0.4798], ["Y", "2e", 0.3126, 0.25, 0.7796], ["Y", "2e", 0.3757, 0.25, 0.0699], ["Y", "2e", 0.6702, 0.25, 0.7185], ["Y", "2e", 0.9513, 0.25, 0.3852], ["S", "2e", 0.1323, 0.25, 0.9687], ["S", "2e", 0.1816, 0.25, 0.3184], ["S", "2e", 0.2306, 0.25, 0.6273], ["S", "2e", 0.4484, 0.25, 0.9248], ["S", "2e", 0.4928, 0.25, 0.2319], ["S", "2e", 0.5491, 0.25, 0.5757], ["S", "2e", 0.7897, 0.25, 0.8687], ["S", "2e", 0.8619, 0.25, 0.2177], ["S", "2e", 0.8844, 0.25, 0.5327]], "relaxed_in": "r²SCAN", "starting_structure": "a measured one from the Crystallography Open Database"}, "notes_on_the_results": {"notes": ["Band gap in TASK, by VASP, on the structure that r²SCAN gave: 2.60 eV, direct, at Γ.", "Band gap in r²SCAN itself, by our DFT code in the ground state: 1.87 eV, direct, at Γ."]}, "run_times": {"this_calculation": ["VASP, TASK ground state and band-edge search (30 atoms, 16 k-points): 18 min on 16 vCPUs (AMD EPYC)."]}}